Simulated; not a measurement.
{"title": "A matched pair for the selective deposition of Ru: Ru(dmbd)(CO)₃, with no inhibitor, on Ru(0001) and on bare HfO₂", "precursor": "Ru(dmbd)(CO)₃ [tricarbonyl(2,3-dimethylbutadiene)ruthenium]", "co-reactant": "H₂ [hydrogen]", "series": ["Selective deposition: each precursor, with no inhibitor, on two surfaces. The first is bare Ru(0001), and the second is bare amorphous HfO₂", "Selective deposition: Ru(dmbd)(CO)₃ [tricarbonyl(2,3-dimethylbutadiene)ruthenium], with no inhibitor, on two surfaces. The first is bare Ru(0001), and the second is each member in turn"], "method": "Plane-wave PAW DFT, on periodic slabs. Learned potentials quenched any glass and proposed the poses and paths, and r²SCAN+rVV10 refined the lowest, so it gives the structures, bond lengths and charges. The other functionals' energies are single points on those structures, with hybrids only where the slab has a gap. A lower pose or path may exist, and only a few sorts of first reaction were searched.", "known_errors": "Such calculations failed our test of whether they predict a measured selectivity. A kinetic rule, which we fixed beforehand, turned their energies into a call of growth on one surface, on the other, or with no selectivity. It was right for 22 of 50 published cases (44%), where always saying “no selectivity” is right for 25. Of the 25 selective cases it got 6 and had 3 backwards, and it called 9 of the other 25 selective. Where all the functionals agreed it was right for 19 of 38. On 24 further cases it got 11, as does that same guess. This tests the slabs, the energies and that rule together, and says nothing of any one energy's accuracy. The simpler comparisons of rates that are given here weren't tested themselves, and neither they nor the methods' agreement should be read as a forecast of whether or where a film grows. Each surface is one small, ideal patch, which is taken to stay as it is. A rate is that of the most reactive site that was found, however scarce, so a face with few such sites can seem as reactive as one with many. Steps, grain boundaries, dirt, later reactions, the precursor's decomposition in the gas and the growth of nuclei are left out, so a ratio of first steps' rates isn't a film's selectivity. This method's transition states missed our check against measurements: r²SCAN+rVV10 put 18 of 19, mostly of small molecules on silicon and metals, lower against the gas than experiments do, and was off by 0.38 eV on average (76% of their mean size, or 3.7 decades in a rate at 250 °C), and rev-vdW-DF2 by 0.30 eV (59%). A second check judged r²SCAN+rVV10's mean errors by pass marks that we fixed beforehand. Its measurements are mostly of small molecules, and its desorptions mostly of weakly bound ones, near 200 K. The 55 free-energy barriers to desorption from metals were 22% off, mostly too high, which passes, but is no better than guessing one value for all (rev-vdW-DF2 was 30% off, mostly too low, and misses). Without Au and Ag r²SCAN+rVV10's error is 32%, which would miss. The 31 on bare oxides and graphite were 18% off, which passes (rev-vdW-DF2 was 29% off, and misses). The 20 prefactors of desorption were 1.5 decades off, mostly too high, which only just passes, but is no better than guessing one value for all. The 16 free-energy barriers to a first reaction on metals were 26% off, mostly too low, which misses (rev-vdW-DF2 was 26% off, mostly too low, and misses). The 14 free-energy barriers to a layer's decomposition on metals were 51% off, mostly too high, which misses, and is no better than guessing one value for all (rev-vdW-DF2 was 50% off, and misses). The worst was four times too high, in a perfect layer that left its fragments no free site, and 3 more layers gave no value. The 10 chances that a precursor reacts at a collision were 4.2 decades off, too high in 8, which misses, and is no better than guessing one value for all (rev-vdW-DF2 was 4.0 decades off, too high in 8, and misses). About half of those references are our estimates from the dose that saturates a face, whereas the calculation is for its best site. The 12 chances that H₂ or CH₄ reacts at a collision with a metal were 1.6 decades off, too high in 12, which passes (rev-vdW-DF2 was 1.0 decades off, too high in 10, and passes). The 43 full layers' densities were 27% off, which misses. On metals the outcome was right for 42 of 43 molecules that react on heating, and 18 of 27 that leave whole, which misses. Another 5 of its slowest cases hadn't ended. No rate was checked for a precursor of Mo, Ru or Hf, on a native oxide, or for any precursor on a layer.", "definitions": "Energies are electronic ones, in eV, with no zero-point term. A binding energy, a top and a reaction energy count from the surface and the molecule apart, and are negative where they lie lower. A reaction's top is its highest saddle, or what stands in for one, and its products may lie higher still. Its barrier is that top above the whole molecule's bound state, as it's given. No barrier was searched between that state and the gas or a path's start, so the desorption barrier is taken as the binding's size. A reaction's values are those of the site where its path was followed, and its product may lie lower at another. A table of the fastest reaction's rates takes each method's own fastest at each temperature. A star marks what is bound to the surface, and ·H a molecule or ligand that has taken up a hydrogen.", "rates": {"about": "Rates are by transition-state theory, from each named method's energies on r²SCAN+rVV10's structures, with a value for each temperature. The spread is the range of the methods' logarithms. rev-vdW-DF2 and optB88-vdW are close kin, so their agreement shows little. Gases are ideal, with their translation, rigid rotation, symmetry number and spin. Calculated vibrations are r²SCAN+rVV10's harmonic ones, of the whole molecule and of the surface's light atoms that it engages. A small imaginary one counts as real, and any under 50 cm⁻¹ is raised to that. Estimated vibrations come from a rule of ours, which turns a gas's rigid motions into soft vibrations and is fitted to calculated ones, so their prefactors are only typical ones. On 919 calculated states, most of them outside that fit, it misses the free energy's thermal part by 12% on average (about 13-fold in a rate at 280 °C), and by far more with bulky ligands, so it's shifted to match a like calculated state where there is one. Every site is taken to cover 0.2 nm², to match the calculated one, to ignore its neighbours and to trap each molecule that strikes it while it's empty. Desorption follows from that by detailed balance. “At once” marks a constant over kT/h, about 10¹³ s⁻¹, where this theory fails and no spread is given. A reaction's rate is how fast an unreacted site is converted for good, if that were its only reaction. A product can fall back until its by-product leaves, or until a further step uses it up, which is assumed to take a second. Only the time that a site spends unreacted is counted, so a rate can exceed that step's. A reaction with no barrier, whose product lies below the bound molecule, is taken straight from the gas, with no wait as that molecule, so its rate is an upper limit. An H atom that splits off an arriving molecule on a metal is assumed not to return. The rate includes the wait for a molecule, so it can't exceed the collisions, and methods that all reach that limit may still differ on the barrier. Tunnelling, other conformers and a weakly bound molecule's free gliding are left out, so the spread isn't the whole error. These are single steps on an ideal face, and not rates of growth.", "celsius": [150, 250, 350], "pressures_Pa": {"precursor": 10, "co-reactant": 100}}, "surfaces": {"Ru(0001)": {"is": "bare Ru(0001)", "work_function_eV": {"r²SCAN+rVV10": 5.15}}, "bare HfO₂": {"is": "bare amorphous HfO₂", "note": "This is one patch of 1.2 nm² of one glass, whose sites differ from each other and from other patches'.", "slab's_band_edges_from_the_vacuum_eV": {"r²SCAN+rVV10": {"highest_filled": -7.09, "lowest_empty": -2.8}, "HSE06-D3(BJ)": {"highest_filled": -7.79, "lowest_empty": -2.43}}}}, "precursor_on_the_clean_surfaces": {"Ru(0001)": {"cell": "1.01 nm², 64 atoms before the gas, 3×3 k-points and 540 eV", "whole_molecule": {"held_by": "9 bonds between its C and the face's Ru, 3 bonds between its O and the face's Ru and 3 bonds between its Ru and the face's Ru", "shortest_distances_Å": {"its C to the face's Ru": 2.13, "its O to the face's Ru": 2.13, "its Ru to the face's Ru": 2.76}, "its_most_stretched_bond": "C–O, by 9%", "bader_charge_of_the_bound_molecule_e": -1.48, "binding_energy_eV": {"r²SCAN+rVV10": -4.14, "rev-vdW-DF2": -3.49, "optB88-vdW": -3.22, "spread": "0.92 eV (22%)"}, "vibrations": "calculated", "desorption": {"log10_prefactor_per_second_at_250_C": 20.8, "log10_rate_constant_per_second": {"r²SCAN+rVV10": [-28.4, -19.0, -12.6], "rev-vdW-DF2": [-20.7, -12.7, -7.4], "optB88-vdW": [-17.4, -10.1, -5.1], "spread": [11.0, 8.9, 7.5]}}}, "fastest_reaction_by_r²SCAN+rVV10_at_250_C": {"equation": "Ru(dmbd)(CO)₃ → Ru(dmbd)(CO)₂* + CO*", "doubts": ["Some of these results are doubtful; see the notes after them."], "sort": "scission of its Ru–CO bond", "bader_charge_of_the_gas's_atoms_at_its_end_e": -1.04, "reaction_energy_eV": {"r²SCAN+rVV10": -4.6, "rev-vdW-DF2": -3.95, "optB88-vdW": -3.8, "spread": "0.80 eV (17%)"}, "vibrations": "calculated", "notes_on_the_results": {"doubts": ["No barrier was found on the path to its product, so its rate is an upper limit.", "Its reaction energy is that of a lower form of the product, to which no way was calculated."]}}, "log10_rate_of_the_fastest_reaction_per_site_per_second": {"r²SCAN+rVV10": [4.2, 4.1, 4.1], "rev-vdW-DF2": [4.2, 4.1, 4.1], "optB88-vdW": [4.2, 4.1, 4.1], "spread": [0.0, 0.0, 0.0]}, "other_reactions": [{"equation": "Ru(dmbd)(CO)₃ → C₉H₉O₃Ru* + H*, by C–H scission", "doubts": ["Some of these results are doubtful; see the notes after them."], "r²SCAN+rVV10": {"top_eV": -3.85, "reaction_energy_eV": -4.82}, "notes_on_the_results": {"doubts": ["In its product's settled form a further bond (Ru–C) is 43% longer than in the gas, and so has all but parted.", "Its reaction energy is that of a lower form of the product, to which no way was calculated."]}}]}, "bare HfO₂": {"cell": "1.19 nm², 93 atoms before the gas, 1×1 k-points and 540 eV", "whole_molecule": {"held_by": "2 bonds between its O and the face's Hf", "shortest_distances_Å": {"its O to the face's Hf": 2.32}, "bader_charge_of_the_bound_molecule_e": 0.01, "binding_energy_eV": {"r²SCAN+rVV10": -1.36, "rev-vdW-DF2": -1.02, "optB88-vdW": -1.3, "HSE06-D3(BJ)": -1.36, "ωB97M-V": -1.36, "spread": "0.34 eV (25%)"}, "vibrations": "calculated", "desorption": {"log10_prefactor_per_second_at_250_C": 18.8, "log10_rate_constant_per_second": {"r²SCAN+rVV10": [3.7, 6.6, 8.6], "rev-vdW-DF2": [7.8, 9.9, 11.3], "optB88-vdW": [4.5, 7.3, 9.1], "HSE06-D3(BJ)": [3.8, 6.7, 8.6], "ωB97M-V": [3.8, 6.7, 8.6], "spread": [4.1, 3.3, 2.7]}}}, "fastest_reaction_by_r²SCAN+rVV10_at_250_C": {"equation": "Ru(dmbd)(CO)₃ → RuC₉H₁₀O₃*, with new covalent bonds", "doubts": ["Some of these results are doubtful; see the notes after them."], "sort": "a reaction in which its C bonds to the face's O", "lengths_at_its_top_Å": {"C–O, forming": 2.02}, "bader_charge_of_the_gas's_atoms_at_its_end_e": -0.18, "barrier_eV": {"r²SCAN+rVV10": 0.53, "rev-vdW-DF2": 0.57, "optB88-vdW": 0.58, "HSE06-D3(BJ)": 0.71, "ωB97M-V": 0.72, "spread": "0.19 eV (36%)"}, "top_eV": {"r²SCAN+rVV10": -0.83, "rev-vdW-DF2": -0.46, "optB88-vdW": -0.72, "HSE06-D3(BJ)": -0.65, "ωB97M-V": -0.64, "spread": "0.37 eV (45%)"}, "reaction_energy_eV": {"r²SCAN+rVV10": -1.7, "rev-vdW-DF2": -1.19, "optB88-vdW": -1.39, "HSE06-D3(BJ)": -1.64, "ωB97M-V": -1.48, "spread": "0.51 eV (30%)"}, "vibrations": "calculated", "log10_prefactor_per_second_at_250_C": 11.7, "notes_on_the_results": {"doubts": ["By r²SCAN+rVV10 at 250 °C its product mostly falls back, so its rate rests on the assumed further step, and would be higher if that is quicker."]}}, "log10_rate_of_the_fastest_reaction_per_site_per_second": {"r²SCAN+rVV10": [1.8, -1.3, -2.9], "rev-vdW-DF2": [-3.7, -6.2, -5.7], "optB88-vdW": [-1.4, -3.0, -2.9], "HSE06-D3(BJ)": [1.2, -1.9, -3.6], "ωB97M-V": [-0.8, -3.5, -4.4], "spread": [5.5, 4.9, 2.8]}, "other_reactions": [{"equation": "Ru(dmbd)(CO)₃ → Ru(dmbd)(CO)₂* + CO", "r²SCAN+rVV10": {"top_eV": -0.05, "reaction_energy_with_the_by_product_in_the_gas_eV": -0.28}, "notes_on_the_results": {"doubts": ["A path with a saddle 0.11 eV lower was passed over, for its poorer product or its other stages."]}}]}}, "co_reactant_on_the_clean_surface": {"Ru(0001)": {"cell": "1.01 nm², 64 atoms before the gas, 3×3 k-points and 510 eV", "doubts": ["Some of these results are doubtful; see the notes after them."], "whole_molecule": {"held_by": "2 bonds between its H and the face's Ru", "shortest_distances_Å": {"its H to the face's Ru": 1.7}, "its_most_stretched_bond": "H–H, by 28%", "bader_charge_of_the_bound_molecule_e": -0.07, "binding_energy_eV": {"r²SCAN+rVV10": -0.68, "rev-vdW-DF2": -0.51, "optB88-vdW": -0.43, "spread": "0.25 eV (37%)"}, "vibrations": "calculated", "desorption": {"log10_prefactor_per_second_at_250_C": 14.7, "log10_rate_constant_per_second": {"r²SCAN+rVV10": [7.1, 8.5, 9.5], "rev-vdW-DF2": [9.1, 10.2, 10.9], "optB88-vdW": [10.1, 11.0, 11.6], "spread": [3.0, 2.5, 2.1]}}}, "fastest_reaction_by_r²SCAN+rVV10_at_250_C": {"equation": "H₂ → H* + H*", "doubts": ["Some of these results are doubtful; see the notes after them."], "sort": "scission of its H–H bond", "lengths_at_its_top_Å": {"H–H, parting": 1.17}, "bader_charge_of_the_gas's_atoms_at_its_end_e": -0.56, "barrier_eV": {"r²SCAN+rVV10": 0.02, "rev-vdW-DF2": 0.03, "optB88-vdW": 0.04, "spread": "0.02 eV"}, "top_eV": {"r²SCAN+rVV10": -0.66, "rev-vdW-DF2": -0.48, "optB88-vdW": -0.38, "spread": "0.28 eV (42%)"}, "reaction_energy_eV": {"r²SCAN+rVV10": -1.38, "rev-vdW-DF2": -1.17, "optB88-vdW": -1.04, "spread": "0.34 eV (25%)"}, "vibrations": "calculated", "notes_on_the_results": {"doubts": ["By r²SCAN+rVV10 at 250 °C its H could return within a second, so its rate holds only if that H is carried off."]}}, "log10_rate_of_the_fastest_reaction_per_site_per_second": {"r²SCAN+rVV10": [6.3, 6.2, 6.2], "rev-vdW-DF2": [6.3, 6.2, 6.2], "optB88-vdW": [6.3, 6.2, 6.2], "spread": [0.0, 0.0, 0.0]}, "notes_on_the_results": {"doubts": ["The bound molecule has a bond far longer than in the gas (H–H, by 28%), so it's only loosely called whole."]}}}, "comparison": {"about": "These are calculated steps on ideal slabs, and no forecast of whether or where a film grows, even where the methods agree. A rule that we built on such steps called 22 of 50 published cases of selective deposition rightly (44%), where always saying “no selectivity” gets 25. What follows comes from the same states as the rates above. The precursor's uptake is how often an empty site gains it for at least a second. Where the bound molecule stays that long, every collision is assumed to count, less any that a calculated saddle before that state turns back. Otherwise it's the collisions times the chance of its likeliest reaction that leaves its central atom there. It has a range where a product can fall back or carry that atom off, or where the whole molecule, if it ignored its neighbours, would fill most sites but leaves within a second, as the further step that uses that state up takes a second or no time. Where r²SCAN+rVV10 has a by-product leave within that second, its calculated exit is the further step, and gives no range.", "log10_of_the_precursor's_uptake_on_Ru(0001)_over_that_on_bare HfO₂": {"r²SCAN+rVV10": ["0.0 to 1.8", "0.2 to 5.5", "1.0 to 7.0"], "rev-vdW-DF2": ["2.6 to 7.9", "3.5 to 10.4", "4.0 to 9.8"], "optB88-vdW": ["0.1 to 5.5", "1.0 to 7.1", "1.9 to 7.0"], "spread": [6.1, 4.9, 3.0]}, "at_250_C": "By r²SCAN+rVV10, on Ru(0001) the precursor binds by 4.1 eV and stays, and is assumed to be taken up at every collision, which is an upper limit, as any barrier on its way in is left out. On bare HfO₂ the precursor is taken up by reacting (Ru(dmbd)(CO)₃ → RuC₉H₁₀O₃*, with new covalent bonds), at about 10^-1 s⁻¹, or at about 10^4 s⁻¹ if that product, which can fall back, is used up at once. Its calculated uptake is left undecided between the two by r²SCAN+rVV10, but at least tenfold faster on Ru(0001) by rev-vdW-DF2 and optB88-vdW."}}